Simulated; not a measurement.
{"formula": "Ba3Ga2Sn7", "space_group": "P2/m", "property": "electric field gradients and quadrupole couplings", "method": {"name": "r²SCAN", "program": "dft", "known_error": "In our tests on 74 crystals, 83 quadrupole couplings of various elements lay typically 10% from the measured ones, and within 25% four times in five, though small ones can be far off."}, "notes": ["The gradients are for atoms at rest. Vzz is the tensor's principal value of largest size. A coupling is the size of eQVzz/h, for the isotope's tabulated quadrupole moment Q (Stone, IAEA, INDC(NDS)-0833, 2021). A site's number counts its element's sites in the structure's order.", "Spin–orbit coupling is left out, which can move the gradients at and beside Sn. In our tests it moved some heavy elements' by next to nothing, and Bi's in Bi₂Se₃ by over half.", "The remaining notes are on the crystal's structure and ground state.", "r²SCAN puts grey tin, the reference for Sn, about 0.1 eV per atom too far below white tin, the metal (against the real difference in Mehl et al., arXiv:2010.07168). So a metal's formation energy can be about 0.1 eV too high for each Sn atom, as our fit to measured intermetallics also finds, with a wide scatter. That changes its energy above the hull only where elemental Sn is a competing phase."], "caution": "Some of these results are doubtful; see the notes after them.", "values": {"sites": {"Ba1": {"Vzz_1e21_V_per_m2": 1.81, "asymmetry": 0.17, "isotope": "137Ba", "quadrupole_coupling_size_MHz": 10.4, "highest_NQR_line_MHz": 5.2}, "Ba2": {"Vzz_1e21_V_per_m2": 1.77, "asymmetry": 0.07, "isotope": "137Ba", "quadrupole_coupling_size_MHz": 10.1, "highest_NQR_line_MHz": 5.06}, "Ga": {"Vzz_1e21_V_per_m2": -0.72, "asymmetry": 0.92, "Vzz_axis": "towards a neighbouring Sn", "isotope": "69Ga", "quadrupole_coupling_size_MHz": 3.0, "highest_NQR_line_MHz": 1.7}, "Sn1": {"Vzz_1e21_V_per_m2": 17.6, "asymmetry": 0.02}, "Sn2": {"Vzz_1e21_V_per_m2": -18.1, "asymmetry": 0.56}, "Sn3": {"Vzz_1e21_V_per_m2": -15.9, "asymmetry": 0.52}, "Sn4": {"Vzz_1e21_V_per_m2": -16.2, "asymmetry": 0.46}}}, "structure": {"cell": {"a": 4.975, "b": 5.025, "c": 14.884, "beta": 99.49}, "sites": [["Ba", "1a", 0, 0, 0], ["Ba", "2n", 0.318, 0.5, 0.636], ["Ga", "2m", 0.1319, 0, 0.2656], ["Sn", "1e", 0.5, 0.5, 0], ["Sn", "2m", 0.2252, 0, 0.45], ["Sn", "2m", 0.4147, 0, 0.8284], ["Sn", "2n", 0.0855, 0.5, 0.1699]], "relaxed_in": "r²SCAN", "starting_structure": "a calculated one from the Alexandria database"}, "ground_state": {"method": "r²SCAN", "program": "dft", "energy_above_hull_meV_per_atom": 119, "magnetic_order": "none"}, "notes_on_the_results": {"notes": ["At Ga, a coarser mesh of k-points changes the gradient by 12%.", "By Löwdin's projections, Ga's p orbital along the axis of Vzz holds 0.71 electrons, and the two across it 0.72 each on average. These counts move charge from anions to cations, so they compare only between sites with like neighbours, and to about 0.03 electron. In our tests an imbalance of under 0.2 electron followed the gradient poorly.", "At Ba1, Ba2, Sn1, Sn2, Sn3 and Sn4, a coarser mesh of k-points may change the gradient by up to a quarter, or by 0.04 × 10²¹ V/m² where it is small.", "Where the asymmetry is near 1, Vzz's sign and axis say little.", "The remaining notes are on the crystal's structure and ground state.", "The crystal's structure is within 0.1 Å of space group Cmmm."]}, "run_times": {"this_property": ["r²SCAN single point with electric field gradients, 2 runs (12 atoms): 11 s (270 k-points) and 17 s (572 k-points) on 16 vCPUs (AMD EPYC).", "r²SCAN single point (12 atoms, 270 k-points): 41 s on 16 vCPUs (Intel Xeon).", "Together these used 18 vCPU-minutes."]}}